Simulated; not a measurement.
{"formula": "C6H6BIO2", "space_group": "P-1", "property": "orbital make-up of the electronic states", "method": {"name": "r²SCAN+rVV10, with Löwdin's projections of the states", "program": "our DFT code", "known_error": "In our tests on 61 crystals, our DFT code and VASP agreed within 0.05 eV on a centre and 1 point on a share nine times in ten, but another choice of orbitals often changes a share by 10 to 60% of itself, and typically moves a centre by 0.1 eV, or by 0.3 for an early metal's d and 0.7 for a metal's p."}, "notes": ["Our DFT code projects the states on free atoms' orbitals, made orthogonal by Löwdin's method, and our own script averages over energy, so counts and shares are approximate.", "A shell's centre is the mean energy of the middle 80% of its filled states, over all its element's atoms, and its marks are the means around their 10% and 90% points. Its count includes its share of the bonds, so a formally empty shell has one too.", "What a shell has below the lowest energy that is counted, as in the 2s bands of N, O and F, is left out, so its count can be short.", "Energies are from the valence-band top, and states are counted down to −12 eV. A shell may have gaps between its marks, so its centre is a mean and needn't be a level. Weight in a distant band can pull a mark far out, and the centre too.", "The shares of the highest filled and the lowest empty state are means over any states that are degenerate with them. Those within 0.3 eV can differ, since a flatter band nearby can outweigh that state.", "The rest of the states lies in shells that aren't named, such as most elements' outer s, or in no orbital, as between the atoms.", "These states are calculated without spin–orbit coupling, which would split I 5p.", "The remaining notes are on the crystal's structure and ground state.", "In a crystal of molecules, the gap in r²SCAN+rVV10 was typically 35 to 45% narrower than by G₀W₀ in our tests."], "values": {"filled_shells": {"C 2p": {"electrons_per_atom": 2.9, "centre_eV": -4.34, "lower_mark_eV": -9.1, "upper_mark_eV": -0.8}, "H 1s": {"electrons_per_atom": 0.6, "centre_eV": -6.07, "lower_mark_eV": -9.7, "upper_mark_eV": -2.8}, "B 2p": {"electrons_per_atom": 1.3, "centre_eV": -5.48, "lower_mark_eV": -8.9, "upper_mark_eV": -2.7}, "O 2p": {"electrons_per_atom": 4.9, "centre_eV": -4.85, "lower_mark_eV": -8.9, "upper_mark_eV": -2.4}, "I 5p": {"electrons_per_atom": 5.0, "centre_eV": -1.41, "lower_mark_eV": -4.2, "upper_mark_eV": -0.2}}, "shares_within_0.3_eV_of_the_valence_band_top_percent": {"C 2p": 51, "I 5p": 47, "O 2p": 1, "the rest": 1}, "shares_within_0.3_eV_of_the_conduction_band_bottom_percent": {"C 2p": 53, "I 5p": 18, "B 2p": 5, "H 1s": 2, "O 2p": 2, "the rest": 19}, "shares_of_the_highest_filled_state_percent": {"C 2p": 54, "I 5p": 43, "O 2p": 2, "the rest": 1}, "shares_of_the_lowest_empty_state_percent": {"C 2p": 33, "I 5p": 31, "H 1s": 5, "the rest": 30}}, "structure": {"cell": {"a": 4.833, "b": 7.102, "c": 10.878, "alpha": 95.18, "beta": 90.07, "gamma": 95.43}, "sites": [["C", "2i", 0.0209, 0.3984, 0.3124], ["C", "2i", 0.0535, 0.7366, 0.1932], ["C", "2i", 0.1337, 0.4163, 0.8493], ["C", "2i", 0.146, 0.5819, 0.79], ["C", "2i", 0.2115, 0.5549, 0.3503], ["C", "2i", 0.2295, 0.7213, 0.292], ["H", "2i", 0.0613, 0.8663, 0.1474], ["H", "2i", 0.2345, 0.0827, 0.4974], ["H", "2i", 0.2663, 0.4057, 0.9283], ["H", "2i", 0.3493, 0.5437, 0.4276], ["H", "2i", 0.3818, 0.8379, 0.3227], ["H", "2i", 0.3951, 0.8476, 0.6027], ["B", "2i", 0.0175, 0.2224, 0.3896], ["O", "2i", 0.2148, 0.8936, 0.5866], ["O", "2i", 0.2614, 0.1849, 0.4417], ["I", "2i", 0.4119, 0.8132, 0.8736]], "relaxed_in": "r²SCAN+rVV10", "starting_structure": "a measured one from the Crystallography Open Database"}, "ground_state": {"method": "r²SCAN+rVV10", "program": "our DFT code", "energy_above_hull_meV_per_atom": 198, "magnetic_order": "none"}, "notes_on_the_results": {"notes": ["The remaining notes are on the crystal's structure and ground state.", "Its volume ends 7% smaller than in the measured structure from which it began. The calculation leaves out thermal and zero-point expansion."]}, "run_times": {"this_property": ["Our DFT code, r²SCAN+rVV10 single point with density of states (32 atoms, 60 k-points, 480-point k-mesh for the density of states): 54 s on 16 vCPUs (AMD EPYC)."]}}